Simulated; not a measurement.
{"material": "amorphous Sb₁₉Ge₈S₅₅Te₁₈", "nominal_atomic_percent": {"Ge": 8.0, "S": 55.0, "Sb": 19.0, "Te": 18.0}, "how_its_cells_were_made": "A learned potential (a NEP) cooled 6 melts of about 100 atoms (starting temperature 1200 K) at 0.7 K/ps, under 0.3 GPa, and another, PET-MAD, annealed them. VASP, in r²SCAN+rVV10 without spin, then relaxed each glass's atoms and volume at 0 K. The melts were cooled under a load, which was chosen to bring six trial glasses near their measured densities. So fast a quench leaves more disorder than a real glass has, and the composition may really crystallise or unmix.", "cell": "Number 3 of 6. One cell's values scatter about the glass's.", "atoms_in_the_cell": {"Ge": 8, "S": 54, "Sb": 18, "Te": 18}, "structure": {"method": "A learned potential's quench, last relaxed in r²SCAN+rVV10 by our DFT code.", "cubic_cell_side_angstrom": 14.223, "positions_angstrom": {"Ge": [[5.03, 9.11, 2.06], [2.44, 5.53, 5.23], [11.24, 5.05, 7.44], [5.26, 6.0, 7.14], [12.52, 5.36, 1.19], [6.98, 8.97, 8.44], [0.82, 0.82, 13.14], [5.49, 12.54, 11.45]], "S": [[8.39, 0.61, 6.86], [6.42, 10.58, 7.0], [11.73, 3.59, 9.08], [5.33, 10.97, 0.94], [4.8, 2.88, 5.84], [9.61, 1.43, 3.65], [8.95, 9.6, 9.3], [1.09, 13.45, 8.21], [0.75, 5.06, 10.22], [1.88, 4.38, 3.44], [6.98, 4.2, 2.92], [9.41, 7.08, 12.05], [13.46, 5.64, 13.44], [7.11, 12.87, 4.21], [10.36, 5.54, 0.92], [13.85, 13.96, 0.43], [12.84, 5.27, 5.9], [2.65, 4.61, 13.35], [10.43, 2.28, 0.24], [13.73, 2.12, 11.92], [8.7, 8.44, 1.36], [10.96, 13.79, 12.16], [1.82, 4.11, 6.85], [5.94, 3.09, 13.66], [9.6, 4.31, 6.11], [4.21, 12.96, 6.19], [1.2, 7.38, 5.45], [10.32, 10.31, 12.64], [5.32, 13.94, 13.19], [10.14, 4.03, 10.32], [1.33, 9.53, 8.35], [2.53, 1.51, 0.21], [2.66, 10.49, 3.96], [2.94, 8.81, 2.81], [3.99, 10.94, 11.76], [5.22, 13.45, 9.42], [10.73, 7.04, 8.23], [5.09, 7.06, 1.11], [13.5, 6.95, 2.59], [1.86, 13.73, 11.66], [4.57, 6.28, 5.03], [7.25, 6.92, 7.52], [5.68, 3.8, 7.47], [13.69, 8.58, 1.3], [8.45, 3.21, 9.5], [2.16, 0.89, 4.88], [0.83, 10.57, 13.21], [7.65, 12.16, 11.67], [1.98, 7.73, 11.9], [12.83, 3.6, 2.52], [5.66, 9.0, 10.16], [3.57, 6.86, 8.3], [10.4, 13.0, 1.29], [6.47, 9.36, 3.72]], "Sb": [[7.92, 9.63, 11.56], [2.75, 12.21, 13.46], [1.46, 6.62, 14.05], [4.43, 11.48, 8.15], [3.0, 5.61, 11.14], [10.91, 5.52, 4.39], [2.92, 8.61, 6.65], [0.68, 2.85, 5.02], [3.01, 0.63, 7.14], [4.93, 3.61, 1.68], [4.13, 1.81, 12.56], [9.37, 13.53, 4.89], [11.62, 1.27, 2.09], [7.51, 11.18, 2.38], [6.81, 2.24, 4.39], [10.64, 7.83, 14.08], [9.25, 0.2, 13.82], [12.09, 12.21, 13.67]], "Te": [[10.12, 9.44, 3.06], [7.96, 1.16, 10.65], [13.13, 10.6, 2.6], [7.61, 5.58, 12.71], [10.14, 8.08, 5.75], [13.91, 11.39, 11.21], [11.97, 9.46, 10.86], [0.92, 2.7, 10.04], [8.85, 13.43, 8.75], [13.42, 8.24, 8.29], [1.33, 11.95, 2.53], [12.12, 1.01, 6.66], [13.14, 13.44, 4.78], [0.48, 11.83, 6.58], [5.19, 0.93, 2.56], [12.24, 10.07, 6.46], [5.53, 7.34, 12.96], [11.71, 13.84, 8.91]]}}, "density": {"method": "The volume that VASP's r²SCAN+rVV10 gave after the learned potential's quench.", "known_error": "It was about 4% under the measured density in 32 chalcogenide glasses and films.", "g_per_cm3": 3.92}, "thermal_conductivity": {"method": "Calculated by the harmonic theory of Allen and Feldman, in r²SCAN+rVV10 without spin, by our plane-wave PAW DFT code. That relaxed the cell's atoms again at its volume, to 0.003 eV/Å, and found its force constants by perturbation theory, at 300 eV and Γ. They were interpolated to 4×4×4 wavevectors, with the long-ranged forces of the Born charges. A mode's diffusivity sums its couplings to the others by the heat flux, and we gave that sum's delta function a Gaussian's standard deviation of 0.47 meV, which is four spacings of the lower half of the modes. The modes have Bose–Einstein statistics, and the structure is frozen at every temperature. Anharmonicity, the long free paths of sound waves, any electrons' heat and a film's interfaces are left out.", "known_error": "It usually reads low, and it failed its check on changes. For about 35 chalcogenide glasses and films at room temperature, it gave a median of about 0.75 of the measured value, and 0.6 to 1.15 for eight in ten. Most bulk selenides read about 0.7, as did Ge₂Sb₂Te₅, the best-measured film, while one laboratory's films and two Te-rich glasses mostly read high. It followed the changes among bulk Ge–Ga–Se glasses, but among like tellurides it did worse than assuming none. Other temperatures are unchecked, and many such glasses soften or crystallise below 600 K.", "at_300_k_w_per_m_k": 0.167, "along_x_y_and_z_at_300_k_w_per_m_k": [0.172, 0.177, 0.151], "by_temperature_w_per_m_k": {"100 K": 0.144, "150 K": 0.156, "200 K": 0.162, "250 K": 0.165, "300 K": 0.167, "400 K": 0.168, "500 K": 0.169, "600 K": 0.17}}, "dielectric_response": {"method": "Perturbation theory in r²SCAN+rVV10 by our DFT code, on one shifted k-point, with the ions' part from the harmonic modes at Γ. One soft mode can dominate that part in a cell.", "known_error": "These weren't checked against measurements, and defect levels in a quenched cell's gap can inflate them. In 99 chalcogenide cells the electronic constant was a median 6% above that of a method in VASP, and the static one 9%.", "electronic_dielectric_constant": 7.74, "static_dielectric_constant": 17.8, "mean_born_charges_e": {"Ge": 2.85, "S": -1.66, "Sb": 3.08, "Te": 0.63}}, "run_times": ["r²SCAN+rVV10 relaxation, perturbation theory with a field and Allen–Feldman sums in our DFT code (98 atoms): 783 s on 16 vCPUs (AMD EPYC)."]}